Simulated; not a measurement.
{"formula": "ZnAuTe2", "space_group": "I-42d", "property": "Mössbauer parameters", "of": {"nucleus": "197Au"}, "method": {"name": "r²SCAN+rVV10", "program": "dft", "known_error": "Those of linear gold(I) were 11 to 38% too small, and those of square-planar gold(III) up to 1.9 mm/s off, most of all where the measured one is near zero."}, "notes": ["Spin–orbit coupling is left out, which can move the gradients at and beside Au and Te. In our tests it moved some heavy elements' by next to nothing, and Bi's in Bi₂Se₃ by over half."], "values": {"sites": {"Au": {"isomer_shift_mm_per_s": null, "quadrupole_splitting_mm_per_s": 0.23, "Vzz_1e21_V_per_m2": 2.15, "asymmetry": 0, "Vzz_axis": "along c"}}}, "structure": {"cell": {"a": 6.163, "c": 12.099}, "sites": [["Zn", "4a", 0, 0, 0], ["Au", "4b", 0, 0, 0.5], ["Te", "8d", 0.241, 0.25, 0.125]], "relaxed_in": "r²SCAN+rVV10", "starting_structure": "a calculated one from the Alexandria database"}, "ground_state": {"method": "r²SCAN+rVV10", "program": "dft", "energy_above_hull_meV_per_atom": 132, "magnetic_order": "none"}, "notes_on_the_results": {"notes": ["The parameters are for atoms at rest. Velocities are for the γ ray of 77.3 keV. The splitting has the sign of eQVzz, for the ground level's tabulated quadrupole moment Q of +547 mb (Stone, IAEA, INDC(NDS)-0833, 2021).", "At Au the isomer shift comes out as +0.58 mm/s.", "By Löwdin's projections in the DFT code, Au's d orbitals hold 9.70 electrons, and dxy + dx²−y² − (dxz + dyz)/2 − dz² is −0.03, with z along the axis of Vzz. These counts move charge from anions to cations, so they compare only between sites with like neighbours, and to about 0.03 electron. A positive imbalance makes Vzz more positive, but uneven p orbitals, which aren't counted, often outweigh it.", "The isomer shift is against a source in Pt, from the density at the nucleus by a straight line that is fitted to the measured shifts of 12 sites. It misses those by nearly a fifth of their range, so the shift isn't given as a value."]}, "run_times": {"this_property": ["r²SCAN+rVV10 single point with electric field gradients (8 atoms, 2,025 k-points): 64 s on 4 vCPUs (Intel Xeon).", "r²SCAN+rVV10 single point with electric field gradients on a coarser k-mesh as a check (8 atoms, 864 k-points): 38 s on 4 vCPUs (Intel Xeon).", "r²SCAN+rVV10 single point (8 atoms, 392 k-points): 73 s on 4 vCPUs (Intel Xeon).", "Together these used 12 vCPU-minutes."]}}